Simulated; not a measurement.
{"formula": "La2Ir2In", "space_group": "P4/mbm", "property": "relaxed structure and formation energy", "method": {"name": "r²SCAN", "program": "our DFT code", "known_error": "On alloys and other crystals with few anions or none in our tests, it missed measured formation enthalpies by 0.05 eV per atom and volumes by 1.5% on average. Its competing phases and elements may have used any of our builds. Put on one zero, their energies agreed within 0.13 meV per atom in nine of ten, but about one magnetic run in fifty ended in another state."}, "notes": ["A learned potential took the relaxation's first steps, and DFT finished it. No distortion of lower symmetry was looked for, except any that an order of spins or orbitals brings, so the crystal may be unstable against one.", "The values with spin–orbit coupling rest on a further run, with no atom moved. All the others leave it out. In our tests on six compounds, our DFT code and VASP differed by 0.01 eV per atom on average in the coupling's effect on the formation energy.", "The hull is built from a list of measured and predicted phases of these elements, in the same method. Most of those were relaxed by a learned potential and then loosely by DFT, which in a few left the potential's cell as it was.", "In our tests the cohesive energies of 22 transition metals missed by 0.4 eV per atom on average, and a compound carries its elements' errors in proportion.", "The states at the Fermi level are averaged over about 0.1 eV.", "The formation energy is relative to double hcp La, fcc Ir and tetragonal In."], "structure": {"cell": {"a": 7.638, "c": 4.083}, "sites": [["La", "4g", 0.1786, 0.6786, 0], ["Ir", "4h", 0.3754, 0.8754, 0.5], ["In", "2b", 0, 0, 0.5]], "relaxed_in": "r²SCAN", "before_relaxation": {"source": "a calculated one from the Alexandria database", "space_group": "P4/mbm", "cell": {"a": 7.729, "c": 4.007}, "sites": [["La", "4g", 0.1709, 0.6709, 0], ["Ir", "4h", 0.3671, 0.8671, 0.5], ["In", "2b", 0, 0, 0.5]]}}, "values": {"formation_energy_eV_per_atom": -0.708, "energy_above_hull_meV_per_atom": 77, "cohesive_energy_eV_per_atom": 5.61, "band_gap_eV": 0.0, "states_at_fermi_level_per_eV_per_atom": 0.45, "unenhanced_sommerfeld_coefficient_mJ_per_K2_per_mol_of_atoms": 1.07, "density_g_per_cm3": 10.84, "volume_Å3_per_atom": 23.82, "magnetic_order": "none", "formation_energy_with_spin_orbit_eV_per_atom": -0.683, "band_gap_with_spin_orbit_eV": 0.0, "states_at_fermi_level_with_spin_orbit_per_eV_per_atom": 0.45, "dimensions_of_bonding": 3, "is_polar": false, "nearest_neighbours_Å": {"Ir–Ir": 2.69, "La–Ir": 2.95, "Ir–In": 3.02}, "neighbours": {"La": "6 Ir (2 at 2.95 and 4 at 3.11 Å), 4 In at 3.47 Å and 7 La (1 at 3.86, 4 at 3.97 and 2 at 4.08 Å)", "Ir": "1 Ir at 2.69 Å, 6 La (2 at 2.95 and 4 at 3.11 Å) and 2 In at 3.02 Å", "In": "4 Ir at 3.02 Å and 8 La at 3.47 Å [distorted cuboctahedron]"}, "lowest_mixture_of_other_formulas": [{"formula": "LaIrIn", "space_group": "Pnma", "share_of_atoms": 0.6, "formation_energy_eV_per_atom": -0.775, "structure_is_from": "Alexandria"}, {"formula": "LaIr", "space_group": "P6_3/mmc", "share_of_atoms": 0.4, "formation_energy_eV_per_atom": -0.8, "structure_is_from": "Alexandria"}], "energy_above_that_mixture_meV_per_atom": 77}, "notes_on_the_results": {"notes": ["Another structure of this formula, one from Alexandria in space group C2/c, lies 76 meV per atom below the crystal. That structure has a formation energy of −0.784 eV per atom and 23.9 Å³ per atom, and is listed with 10 atoms in its primitive cell. On its own mesh of k-points, that structure's gap is zero in r²SCAN.", "The relaxed crystal is itself among the listed phases, one built by analogy.", "No lower state came from starting with parallel spins."]}, "run_times": {"relaxation_and_ground_state": ["The learned potential PET-MAD, first guess at the structure, which DFT may not use (10 atoms): 19 s on 4 vCPUs (AMD EPYC).", "Our DFT code, r²SCAN single point, 5 runs (10 atoms): from 16 s (160 k-points, light settings) to 73 s (384 k-points) on 4 vCPUs (Intel Xeon), summing to 4.0 min.", "Our DFT code, r²SCAN relaxation (10 atoms, 160 k-points, 5 steps): 12 s on 16 vCPUs (Intel Xeon).", "Our DFT code, r²SCAN single point with band energies (10 atoms, 180 k-points, bands at 109 k-points): 17 s on 16 vCPUs (Intel Xeon).", "Our DFT code, r²SCAN single point with density of states (10 atoms, 108 k-points, 864-point k-mesh for the density of states): 50 s on 4 vCPUs (Intel Xeon).", "Our DFT code, r²SCAN+SOC single point with density of states (10 atoms, 108 k-points, 864-point k-mesh for the density of states): 45 s on 16 vCPUs (Intel Xeon).", "Together these used 40 vCPU-minutes."]}}